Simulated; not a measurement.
{"formula": "TlGe3TaO9", "space_group": "P-6c2", "property": "Raman spectrum", "method": {"name": "harmonic modes at Γ, from force constants, Born charges and Raman tensors by perturbation theory in r²SCAN, with Placzek's formula for a powder's areas at 532 nm and 300 K, off resonance", "program": "The DFT code, with our own scripts for the modes, their symmetries and their areas", "known_error": "In our tests on 40 insulators, half of 110 measured Raman lines were met within 1.4%, and nine in ten within 7%; the line of largest area was the one that is measured strongest in 8 of 10 crystals (whose spectra we took from memory), and no efficiency was set against a measured one."}, "notes": ["Strongest means of largest area. Widths aren't calculated, and a narrow line may stand taller.", "Only a few kinds of bond are examined in naming a mode's motion, so it may also stretch others.", "Polar modes are given at their transverse frequencies, with only the Raman area that is scattered within about 15 cm⁻¹ of those. Their longitudinal and oblique waves scatter at other frequencies, and are left out of the lines, the total and the shares.", "The vibrations are calculated without spin–orbit coupling, which can shift them with such heavy atoms.", "Stability away from Γ wasn't calculated.", "The remaining notes are on the crystal's structure and ground state.", "In a wide-gap oxide of Ti, V, Nb, Ta, Mo or W, the gap in r²SCAN is typically 0 to 15% below the measured edge of absorption, by our tests."], "values": {"lines_allowed_by_symmetry": 34, "strongest_line_cm-1": 460, "strongest_line_percent_of_area": 26, "strongest_line_efficiency_1e-9_per_cm_per_sr": 130, "total_efficiency_1e-9_per_cm_per_sr": 510, "lines": [{"frequency_cm-1": 30, "symmetry": "E″", "area_percent_of_strongest": null, "kinetic_energy_and_motion": "Tl 97%"}, {"frequency_cm-1": 42, "symmetry": "E′", "area_percent_of_strongest": null, "kinetic_energy_and_motion": "Tl 72%"}, {"frequency_cm-1": 69, "symmetry": "E″", "area_percent_of_strongest": 36, "kinetic_energy_and_motion": "O 71%, Ge 24%; turns Ge₃O₉ groups"}, {"frequency_cm-1": 100, "symmetry": "E″", "area_percent_of_strongest": 9, "kinetic_energy_and_motion": "Ta 71%, O 19%"}, {"frequency_cm-1": 114, "symmetry": "E′", "area_percent_of_strongest": 6, "kinetic_energy_and_motion": "Ge 67%, O 33%; shifts Ge₃O₉ groups"}, {"frequency_cm-1": 116, "symmetry": "E″", "area_percent_of_strongest": 7, "kinetic_energy_and_motion": "O 63%, Ge 36%; turns Ge₃O₉ groups"}, {"frequency_cm-1": 153, "symmetry": "A1′", "area_percent_of_strongest": 45, "kinetic_energy_and_motion": "Ge 82%, O 18%; turns Ge₃O₉ groups"}, {"frequency_cm-1": 153, "symmetry": "E′", "area_percent_of_strongest": 2, "kinetic_energy_and_motion": "Ge 38%, Ta 34%, O 28%"}, {"frequency_cm-1": 160, "symmetry": "E″", "area_percent_of_strongest": "<1", "kinetic_energy_and_motion": "O 83%; bends Ge₃O₉ groups"}, {"frequency_cm-1": 176, "symmetry": "E″", "area_percent_of_strongest": 11, "kinetic_energy_and_motion": "O 96%; bends Ge₃O₉ groups"}, {"frequency_cm-1": 201, "symmetry": "E′", "area_percent_of_strongest": "<1", "kinetic_energy_and_motion": "Ge 51%, O 49%; bends Ge₃O₉ groups"}, {"frequency_cm-1": 218, "symmetry": "E′", "area_percent_of_strongest": 6, "kinetic_energy_and_motion": "Ge 52%, O 39%; bends Ge₃O₉ groups"}, {"frequency_cm-1": 258, "symmetry": "A1′", "area_percent_of_strongest": 12, "kinetic_energy_and_motion": "O 67%, Ge 33%; bends Ge₃O₉ groups"}, {"frequency_cm-1": 262, "symmetry": "E″", "area_percent_of_strongest": 6, "kinetic_energy_and_motion": "O 70%, Ge 27%; bends Ge₃O₉ groups"}, {"frequency_cm-1": 263, "symmetry": "E′", "area_percent_of_strongest": "<1", "kinetic_energy_and_motion": "O 82%, Ge 18%; bends Ge₃O₉ groups"}, {"frequency_cm-1": 310, "symmetry": "E′", "area_percent_of_strongest": 1, "kinetic_energy_and_motion": "O 75%, Ta 16%; bends Ge₃O₉ groups"}, {"frequency_cm-1": 329, "symmetry": "E″", "area_percent_of_strongest": 1, "kinetic_energy_and_motion": "O 84%; bends Ge₃O₉ groups"}, {"frequency_cm-1": 380, "symmetry": "E′", "area_percent_of_strongest": 4, "kinetic_energy_and_motion": "O 89%; bends Ge₃O₉ groups"}, {"frequency_cm-1": 390, "symmetry": "A1′", "area_percent_of_strongest": 3, "kinetic_energy_and_motion": "Ge 53%, O 47%; bends Ge₃O₉ groups"}, {"frequency_cm-1": 403, "symmetry": "E′", "area_percent_of_strongest": 12, "kinetic_energy_and_motion": "O 86%; bends Ge₃O₉ groups"}, {"frequency_cm-1": 406, "symmetry": "E″", "area_percent_of_strongest": 4, "kinetic_energy_and_motion": "O 72%, Ge 27%; bends Ge₃O₉ groups"}, {"frequency_cm-1": 422, "symmetry": "E″", "area_percent_of_strongest": 6, "kinetic_energy_and_motion": "O 62%, Ge 27%; bends Ge₃O₉ groups"}, {"frequency_cm-1": 460, "symmetry": "A1′", "area_percent_of_strongest": 100, "kinetic_energy_and_motion": "O 91%; bends Ge₃O₉ groups"}, {"frequency_cm-1": 512, "symmetry": "A1′", "area_percent_of_strongest": 47, "kinetic_energy_and_motion": "O 91%; stretches Ge–O symmetrically"}, {"frequency_cm-1": 541, "symmetry": "E′", "area_percent_of_strongest": "<1", "kinetic_energy_and_motion": "O 59%, Ge 41%; stretches Ge–O"}, {"frequency_cm-1": 543, "symmetry": "E′", "area_percent_of_strongest": 1, "kinetic_energy_and_motion": "O 59%, Ge 40%; stretches Ge–O"}, {"frequency_cm-1": 773, "symmetry": "E″", "area_percent_of_strongest": "<1", "kinetic_energy_and_motion": "O 88%; stretches Ge–O antisymmetrically"}, {"frequency_cm-1": 783, "symmetry": "E′", "area_percent_of_strongest": "<1", "kinetic_energy_and_motion": "O 89%; stretches Ge–O"}, {"frequency_cm-1": 800, "symmetry": "E″", "area_percent_of_strongest": 49, "kinetic_energy_and_motion": "O 90%; stretches Ge–O antisymmetrically"}, {"frequency_cm-1": 803, "symmetry": "E′", "area_percent_of_strongest": 4, "kinetic_energy_and_motion": "O 90%; stretches Ge–O"}, {"frequency_cm-1": 835, "symmetry": "A1′", "area_percent_of_strongest": 1, "kinetic_energy_and_motion": "O 90%; stretches Ge–O antisymmetrically"}, {"frequency_cm-1": 918, "symmetry": "E′", "area_percent_of_strongest": "<1", "kinetic_energy_and_motion": "O 97%; stretches Ge–O"}, {"frequency_cm-1": 919, "symmetry": "E′", "area_percent_of_strongest": "<1", "kinetic_energy_and_motion": "O 97%; stretches Ge–O"}, {"frequency_cm-1": 973, "symmetry": "A1′", "area_percent_of_strongest": 9, "kinetic_energy_and_motion": "O 95%; stretches Ge–O symmetrically"}], "optical_modes_by_where_symmetry_allows_them": {"Raman": "7A1′ + 12E″", "infrared": "6A2″", "Raman and infrared": "15E′", "neither Raman nor infrared": "5A1″ + 9A2′"}, "mean_electronic_permittivity": 3.38}, "structure": {"cell": {"a": 7.047, "c": 10.196}, "sites": [["Tl", "2a", 0, 0, 0], ["Ge", "6k", 0.4511, 0.0445, 0.25], ["Ta", "2c", "1/3", "2/3", 0], ["O", "6k", 0.4032, 0.2666, 0.25], ["O", "12l", 0.1063, 0.4333, 0.1102]], "relaxed_in": "r²SCAN", "starting_structure": "a measured one from the Crystallography Open Database"}, "ground_state": {"method": "r²SCAN", "program": "dft", "energy_above_hull_meV_per_atom": 15, "magnetic_order": "none"}, "notes_on_the_results": {"notes": ["Its lines under 50 cm⁻¹ aren't counted among the strongest, in the shares or in the efficiencies. They lie close to the laser's own line, and their areas go nearly as the inverse square of an unsure frequency. As calculated, and in percent of the strongest line above 50 cm⁻¹, those areas are 36 at 30 and 74 at 42 cm⁻¹.", "In the vibration at 460 cm⁻¹, with the largest move of an atom taken as 0.1 Å, the first-order changes of length include −0.01 to +0.03 Å for Ge–O (1.73 to 1.76 Å long, and changing most at 1.73) and +0.04 Å for Ta–O (1.97 Å long).", "For the three strongest lines above 50 cm⁻¹, the sites with at least 15% of the kinetic energy are: O2 (88%) in the A1′ line at 460 cm⁻¹; O2 (90%) in the E″ line at 800 cm⁻¹; O1 (89%) in the A1′ line at 512 cm⁻¹. An element's sites are numbered in the structure's order."]}, "run_times": {"this_property": ["r²SCAN DFPT Γ-point phonons, permittivity and Born charges with their ground state (28 atoms, 48 k-points, further k-points of its own for the field's response): 2.5 min on 16 vCPUs (Intel Xeon).", "r²SCAN DFPT Raman tensors and χ⁽²⁾ with their ground state (28 atoms, 18 k-points, further k-points of its own for the field's response): 3.1 min on 16 vCPUs (Intel Xeon).", "Together these used 90 vCPU-minutes."]}}